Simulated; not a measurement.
{"fragment": "Zr(CH3)2Cp", "formula": "ZrC7H11", "abbreviations": {"Cp": "cyclopentadienyl, C5H5"}, "face": "ZrSi₂(021)", "about": "Part of a network of reactions for the thermal atomic layer deposition of ZrSi2 on itself. The slab was cut from the crystal at rev-vdW-DF2's lattice (a = 3.698, b = 14.789, c = 3.674 Å), and is 8.9 Å thick, with its lowest 56% of atoms held and Si outermost. In rev-vdW-DF2 it had the lowest surface energy, by only 2.8%, of 36 endings of 9 low-index faces that aren't polar, each in its smallest cell, at chemical potentials midway between those of the film's equilibria with its two neighbouring solids. In rev-vdW-DF2's tests of this slab with Cl, CO and an adatom, a finer k-mesh than the energies' moved an energy of adsorption by up to 0.02 eV (1.3%), a wider cell (where the site was the same) by 0.03 eV (2.3%), and more held layers by 0.10 eV (7.1%), where the percentages are of those energies' mean size. By rev-vdW-DF2's static energies this ending would take up more Si even at the film's Si-poor limit, so a lone fragment here binds to a face that would probably be partly covered.", "method": "Plane-wave PAW DFT. rev-vdW-DF2 made the structures and vibrations, from starts that learned potentials proposed, and r²SCAN+rVV10, optB88-vdW and RPBE are single points on those structures. optB88-vdW is close kin to rev-vdW-DF2, so their agreement shows little, and RPBE has no dispersion, so it binds large fragments too weakly. A star marks what is adsorbed. Each fragment is alone in its cell on a clean face, where a film that grows is crowded and rough. Energies are electronic, with no zero-point energy unless they say so. The slab is Zr18Si36, with its lowest 30 atoms held, in a cell of 0.92 nm² by 27.5 Å, with a dipole correction. Its k-mesh is 2×2 shifted for structures and 3×3 for energies, which are extrapolated from a Gaussian smearing of 0.2 eV. Each energy had a search for lower electronic states. rev-vdW-DF2's also tested for a magnet, and the other methods have spin only where it found one. Free molecules and solids were relaxed in rev-vdW-DF2 too, in cells and meshes of their own, and each method has one cutoff for them and the slab. Atoms count as bonded within 1.22 times the sum of their covalent radii plus 0.1 Å, and hollows of different stacking aren't told apart. Wavenumbers are with the slab held still, so by the reduced mass the stretch of a bond to one of its atoms is too low, by up to about half where that atom is much the lighter.", "search": "The learned potential PET-MAD relaxed 112 starts, which were made by docking it at random sites. It then tried 96 changes to the lowest. Another learned potential relaxed 144 more starts. DFT relaxed 5 of the proposed structures.", "known_errors": ["Against 9 binding energies of H, O and small molecules on Ru, Rh and Ir, derived from measurements, the mean absolute error was 0.33 eV (29% of the mean size) in rev-vdW-DF2, 0.49 (43%) in r²SCAN+rVV10, 0.33 (29%) in optB88-vdW and 0.29 (25%) in RPBE. In rev-vdW-DF2, all of them were too strong. RPBE's error is mostly that of NH₃ and two alkanes, which it binds too weakly or not at all. In rev-vdW-DF2, 7 differences between them of over 0.2 eV (0.61 on average) were 25% off, and 100% had the right sign. So rev-vdW-DF2 missed our pass mark (0.2 eV and 25%, with differences under 50% off and 85% right in sign). Trends between faces are barely tested. No measured case had a halogen, a precursor or a large ligand, or was on Mo or a compound.", "In all 26 whole reactions that were checked against tabulated enthalpies (of metal halides, carbonyls and RuO₄), all four methods put the way from the gaseous precursor to the film too far uphill, by a mean 1.6 to 1.9 eV a molecule (47% to 57% of the mean size). Their spread doesn't show this error, and how it's shared among the steps is unknown.", "A random 75 early fragments were searched again, about three times as hard and from another seed. In rev-vdW-DF2 that found a state over 0.1 eV lower (3% of a mean formation energy) in 6 of them, by at most 0.8 eV. The larger ones among them had had about 50 to 65 starts on PET-MAD, where later ones have 112."], "first_starts_that_became_something_else_on_PET-MAD": {"Zr(cyclo[CCHCHCHCH])(CH3)2* + H*": 3, "Zr(CH3)(Cp)* + CH3*": 3, "ZrH(cyclo[CCHCHCHCH])(CH3)2*": 2, "Zr(cyclo[CH(CH3)CHCHCHCH])(CH3)*": 1, "others": 1}, "formation_energy_eV": {"reaction": "Zr(solid) + 7 CH4(g) → Zr(CH3)2(Cp)* + 8.5 H2(g)", "rev-vdW-DF2": 4.32, "r²SCAN+rVV10": 4.72, "optB88-vdW": 4.22, "RPBE": 6.37, "range": "2.15 eV, 44% of their mean size (0.50 eV without RPBE)", "signs": "agree"}, "in_rev-vdW-DF2": {"bonded": "Zr to 2 Si and 2 Zr; C to 1 Si and 1 Zr", "bonds_to_the_slab_Å": {"Zr1–Si(s)": [2.71, 2.72], "Zr1–Zr(s)": [3.55, 3.66], "C6–Si(s)": [1.98], "C6–Zr(s)": [2.79]}, "own_bonds_Å": {"Zr1–C2": 2.27, "Zr1–C6": 2.67, "Zr1–H9": 2.26, "Zr1–C10": 2.51, "Zr1–C12": 2.52, "C10–C12": 1.42, "Zr1–C14": 2.54, "C12–C14": 1.42, "Zr1–C16": 2.53, "C14–C16": 1.42, "Zr1–C18": 2.51, "C10–C18": 1.42, "C16–C18": 1.42}, "bader_charge_e": 0.03, "bader_charges_e": {"Zr1": 1.73, "C2": -0.48, "C6": -0.78, "C10": -0.17, "C12": -0.16, "C14": -0.13, "C16": -0.13, "C18": -0.16}, "work_function_eV": {"clean": 4.95, "with_it": 3.96}, "d_band_centre_of_the_bonded_atoms_when_clean_eV": 1.3, "largest_move_of_a_slab_atom_Å": 0.2, "wavenumbers_cm-1": "46 51 64 83 90 114 133 150 159 212 216 266 279 292 313 319 445 464 553 600 601 696 745 786 794 800 828 831 880 890 1000 1007 1047 1053 1096 1121 1237 1245 1323 1343 1354 1359 1378 1422 1424 1447 2661 2694 2854 2969 2976 3014 3123 3128 3138 3143 3153", "poses_and_their_eV_above_it_on_the_structures_mesh": [["Zr to 2 Si and 2 Zr; C to 1 Si and 1 Zr", 0.0], ["Zr to 3 Si and 3 Zr; C to 1 Si and 1 Zr; C to 1 Zr; H to 1 Zr", 0.11]], "structure_Å": "Zr1 0.00 0.00 1.73; C2 1.10 1.76 2.64; H3 0.84 2.06 3.66; H4 2.11 1.30 2.67; H5 1.18 2.66 2.01; C6 -2.08 1.55 1.09; H7 -2.38 2.63 0.98; H8 -2.96 0.96 1.38; H9 -1.45 1.71 2.01; C10 -1.03 -2.06 2.71; H11 -1.56 -2.74 2.05; C12 -1.60 -0.96 3.41; H13 -2.65 -0.66 3.37; C14 -0.58 -0.34 4.17; H15 -0.69 0.53 4.81; C16 0.63 -1.05 3.94; H17 1.60 -0.81 4.36; C18 0.35 -2.11 3.04; H19 1.06 -2.85 2.67; Zr(s) -0.64 -1.74 -1.30; Zr(s) 1.49 1.41 -1.31; Si(s) -1.18 0.90 -0.55; Si(s) 1.86 -1.15 0.12; Zr(s) -3.49 2.47 -1.13"}, "run_times": ["a search for a fragment's poses with the learned potential PET-MAD (73 atoms): 565 s on 16 vCPUs (Intel Xeon).", "relaxations with a learned potential, and not DFT (73 atoms): 37 s on one shared H100.", "rev-vdW-DF2 relaxation of a slab, 6 runs (54 to 73 atoms): 18 to 332 s each on 16 vCPUs (AMD EPYC, Intel Xeon).", "rev-vdW-DF2 single point on a slab, with a search for lower electronic states, 3 runs (54 to 73 atoms): 10 to 330 s each on 16 vCPUs (AMD EPYC, Intel Xeon).", "r²SCAN+rVV10 single point on a slab, with a search for lower electronic states, 2 runs (54 to 73 atoms): 98 to 227 s each on 16 vCPUs (Intel Xeon).", "optB88-vdW single point on a slab, with a search for lower electronic states, 2 runs (54 to 73 atoms): 32 to 75 s each on 16 vCPUs (AMD EPYC, Intel Xeon).", "RPBE single point on a slab, with a search for lower electronic states, 2 runs (54 to 73 atoms): 23 to 42 s each on 16 vCPUs (AMD EPYC, Intel Xeon).", "rev-vdW-DF2 force constants of an adsorbate by finite differences in the DFT code, 4 runs (73 atoms): 223 to 712 s each on 16 vCPUs (AMD EPYC, Intel Xeon)."]}